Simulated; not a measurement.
{"material": "amorphous Nb₀.₆Sc₀.₄O₂.₁ on GaN", "family": "amorphous insulators on GaN and silicon carbide", "design": {"channel": "GaN", "host": "Nb", "guest": "Sc", "share": 0.4, "nitrogen": 0}, "what": "one periodic stack of amorphous Nb₀.₆Sc₀.₄O₂.₁ and GaN(0001), with two interfaces", "formula": "Ga120Nb20Sc14H18N120O80", "method": "Quenched from the melt with the learned potential PET-MAD, and partly relaxed in r²SCAN with the channel's inner planes held. The barriers use this stack's line-up, HSE06 edges for the channel, and dielectric-dependent PBE0 edges for the vibrating glass. The channel is two mirrored halves, whose backs are capped with hydrogen and face each other across a gap.", "check_against_measurements": {"summary": "Barriers for holes were compared with 18 photoemission values from three groups, mostly of simple oxides on GaN. A change of insulator within one group's values was 0.63 eV off, against 1.03 eV for predicting no change, but among the metal oxides alone it was hardly better than predicting no change. Barriers for electrons failed the same check (1.6 eV off, no better than no change), and oxynitrides, the interface's own dipole and the other properties are unchecked.", "properties": {"barrier for holes": {"bar": "missed, with an error in a change of 0.63 eV, where 0.5 was allowed and predicting no change gives 1.03", "least_change_taken_as_resolved": "0.65 eV"}}, "failed": {"barrier for electrons": "an error in a change of 1.63 eV, against a bar of 0.50 and 1.60 for predicting no change"}}, "known_limit": "Against 12 measured cases on GaN and SiC, ten of this method's conduction edges were within about 0.8 eV, as often high as low. MgO's was about 3 eV too low, and that of an oxide of Al and Ti 1.5 eV too high. So a change in the barrier for electrons between insulators was no better than predicting none.", "caveats": ["By our own rule, a cell is partly crystallised if its cations' strongest Bragg peak is over half a perfect crystal's. Glassy ones have 0.15 to 0.4 of it, and some lie between.", "The hybrid's gaps of these glasses can miss those of real films by about 2 eV either way. Silica's is 9.9 eV against a measured 8.9 (Afanas'ev and Stesmans, 2000), and MgO's barriers on GaN are 2.3 eV for holes and 0.1 for electrons, against a measured 1.2 and 2.8 (Supardan and colleagues, 2019)."], "quench_ps": 13.8, "partly_crystallised": false, "strongest_bragg_peak_of_the_cations": 0.296, "barriers_ev": {"electrons": 0.763, "holes": 1.382}, "r2scan_gap_at_one_k_point_ev": 2.404, "largest_force_left_ev_angstrom": 0.203, "structure_from_learned_potential": {"lattice_angstrom": [[9.567, 5.524, 0.0], [-9.567, 5.524, 0.0], [0.0, 0.0, 49.836]], "sites_fractional": [["Ga", 0.9988, 0.4979, 0.5614], ["Ga", 0.1613, 0.8305, 0.5634], ["Ga", 0.9978, 0.999, 0.5625], ["Ga", 0.165, 0.3334, 0.5621], ["Ga", 0.3309, 0.6636, 0.5628], ["Ga", 0.3304, 0.1661, 0.561], ["Ga", 0.4981, 0.5021, 0.5641], ["Ga", 0.669, 0.8345, 0.5624], ["Ga", 0.4949, 0.9953, 0.5628], ["Ga", 0.665, 0.3296, 0.5631], ["Ga", 0.8262, 0.6563, 0.5643], ["Ga", 0.8316, 0.1659, 0.5631], ["N", 0.1656, 0.6649, 0.5497], ["N", 0.3291, 0.9983, 0.5495], ["N", 0.1639, 0.1656, 0.5494], ["N", 0.332, 0.4988, 0.5498], ["N", 0.4994, 0.8303, 0.5506], ["N", 0.4992, 0.3357, 0.5507], ["N", 0.6645, 0.6657, 0.5503], ["N", 0.8331, 0.0009, 0.5497], ["N", 0.6634, 0.1615, 0.5501], ["N", 0.8308, 0.4952, 0.5496], ["N", 0.9919, 0.8282, 0.5511], ["N", 0.998, 0.33, 0.5494], ["Ga", 0.1668, 0.6666, 0.5108], ["Ga", 0.3327, 0.9994, 0.5108], ["Ga", 0.1661, 0.1666, 0.5106], ["Ga", 0.3336, 0.5, 0.5109], ["Ga", 0.5001, 0.8329, 0.5111], ["Ga", 0.5004, 0.3345, 0.5112], ["Ga", 0.6665, 0.6664, 0.5113], ["Ga", 0.8335, 0.0004, 0.5108], ["Ga", 0.6665, 0.166, 0.5111], ["Ga", 0.8329, 0.4996, 0.5109], ["Ga", 0.9986, 0.8323, 0.5115], ["Ga", 0.9996, 0.3326, 0.5106], ["N", 0.0, 0.5, 0.498], ["N", 0.1667, 0.8333, 0.498], ["N", 0.0, 0.0, 0.498], ["N", 0.1667, 0.3333, 0.498], ["N", 0.3333, 0.6667, 0.498], ["N", 0.3333, 0.1667, 0.498], ["N", 0.5, 0.5, 0.498], ["N", 0.6667, 0.8333, 0.498], ["N", 0.5, 0.0, 0.498], ["N", 0.6667, 0.3333, 0.498], ["N", 0.8333, 0.6667, 0.498], ["N", 0.8333, 0.1667, 0.498], ["Ga", 0.0, 0.5, 0.4588], ["Ga", 0.1667, 0.8333, 0.4588], ["Ga", 0.0, 0.0, 0.4588], ["Ga", 0.1667, 0.3333, 0.4588], ["Ga", 0.3333, 0.6667, 0.4588], ["Ga", 0.3333, 0.1667, 0.4588], ["Ga", 0.5, 0.5, 0.4588], ["Ga", 0.6667, 0.8333, 0.4588], ["Ga", 0.5, 0.0, 0.4588], ["Ga", 0.6667, 0.3333, 0.4588], ["Ga", 0.8333, 0.6667, 0.4588], ["Ga", 0.8333, 0.1667, 0.4588], ["N", 0.1667, 0.6667, 0.4459], ["N", 0.3333, 1.0, 0.4459], ["N", 0.1667, 0.1667, 0.4459], ["N", 0.3333, 0.5, 0.4459], ["N", 0.5, 0.8333, 0.4459], ["N", 0.5, 0.3333, 0.4459], ["N", 0.6667, 0.6667, 0.4459], ["N", 0.8333, 1.0, 0.4459], ["N", 0.6667, 0.1667, 0.4459], ["N", 0.8333, 0.5, 0.4459], ["N", 0.0, 0.8333, 0.4459], ["N", 1.0, 0.3333, 0.4459], ["Ga", 0.1667, 0.6667, 0.4067], ["Ga", 0.3333, 1.0, 0.4067], ["Ga", 0.1667, 0.1667, 0.4067], ["Ga", 0.3333, 0.5, 0.4067], ["Ga", 0.5, 0.8333, 0.4067], ["Ga", 0.5, 0.3333, 0.4067], ["Ga", 0.6667, 0.6667, 0.4067], ["Ga", 0.8333, 1.0, 0.4067], ["Ga", 0.6667, 0.1667, 0.4067], ["Ga", 0.8333, 0.5, 0.4067], ["Ga", 0.0, 0.8333, 0.4067], ["Ga", 1.0, 0.3333, 0.4067], ["N", 0.0, 0.5, 0.3938], ["N", 0.1667, 0.8333, 0.3938], ["N", 0.0, 0.0, 0.3938], ["N", 0.1667, 0.3333, 0.3938], ["N", 0.3333, 0.6667, 0.3938], ["N", 0.3333, 0.1667, 0.3938], ["N", 0.5, 0.5, 0.3938], ["N", 0.6667, 0.8333, 0.3938], ["N", 0.5, 0.0, 0.3938], ["N", 0.6667, 0.3333, 0.3938], ["N", 0.8333, 0.6667, 0.3938], ["N", 0.8333, 0.1667, 0.3938], ["Ga", 0.0, 0.5, 0.3545], ["Ga", 0.1667, 0.8333, 0.3545], ["Ga", 0.0, 0.0, 0.3545], ["Ga", 0.1667, 0.3333, 0.3545], ["Ga", 0.3333, 0.6667, 0.3545], ["Ga", 0.3333, 0.1667, 0.3545], ["Ga", 0.5, 0.5, 0.3545], ["Ga", 0.6667, 0.8333, 0.3545], ["Ga", 0.5, 0.0, 0.3545], ["Ga", 0.6667, 0.3333, 0.3545], ["Ga", 0.8333, 0.6667, 0.3545], ["Ga", 0.8333, 0.1667, 0.3545], ["N", 0.1667, 0.6667, 0.3417], ["N", 0.3333, 1.0, 0.3417], ["N", 0.1667, 0.1667, 0.3417], ["N", 0.3333, 0.5, 0.3417], ["N", 0.5, 0.8333, 0.3417], ["N", 0.5, 0.3333, 0.3417], ["N", 0.6667, 0.6667, 0.3417], ["N", 0.8333, 1.0, 0.3417], ["N", 0.6667, 0.1667, 0.3417], ["N", 0.8333, 0.5, 0.3417], ["N", 0.0, 0.8333, 0.3417], ["N", 1.0, 0.3333, 0.3417], ["H", 0.3333, 1.0, 0.3212], ["H", 0.1667, 0.1667, 0.3212], ["H", 0.3333, 0.5, 0.3212], ["H", 0.5, 0.8333, 0.3212], ["H", 0.6667, 0.6667, 0.3212], ["H", 0.6667, 0.1667, 0.3212], ["H", 0.8333, 0.5, 0.3212], ["H", 0.0, 0.8333, 0.3212], ["H", 1.0, 0.3333, 0.3212], ["Ga", 0.0033, 0.5026, 0.999], ["Ga", 0.1705, 0.8353, 0.9994], ["Ga", 0.0022, 0.0014, 0.0], ["Ga", 0.1725, 0.3366, 0.002], ["Ga", 0.3389, 0.6708, 0.9986], ["Ga", 0.335, 0.1674, 0.0025], ["Ga", 0.5081, 0.5058, 0.9983], ["Ga", 0.668, 0.8342, 0.9998], ["Ga", 0.5003, 0.9992, 0.0009], ["Ga", 0.6734, 0.3339, 0.9986], ["Ga", 0.8369, 0.6672, 0.001], ["Ga", 0.8362, 0.1671, 0.0002], ["N", 0.1706, 0.6679, 0.012], ["N", 0.335, 0.9995, 0.014], ["N", 0.1682, 0.1684, 0.0137], ["N", 0.3395, 0.5034, 0.0123], ["N", 0.5023, 0.8345, 0.0132], ["N", 0.5062, 0.3368, 0.0114], ["N", 0.6705, 0.669, 0.0131], ["N", 0.835, 0.0007, 0.0128], ["N", 0.6688, 0.1655, 0.0125], ["N", 0.8365, 0.4999, 0.0131], ["N", 0.0046, 0.8367, 0.0126], ["N", 0.0035, 0.336, 0.0126], ["Ga", 0.1674, 0.6668, 0.0514], ["Ga", 0.3333, 0.999, 0.0526], ["Ga", 0.1663, 0.1665, 0.0526], ["Ga", 0.3351, 0.5014, 0.0517], ["Ga", 0.5002, 0.8332, 0.052], ["Ga", 0.5019, 0.335, 0.0515], ["Ga", 0.667, 0.667, 0.052], ["Ga", 0.8333, 0.9998, 0.0519], ["Ga", 0.6669, 0.1666, 0.0519], ["Ga", 0.8338, 0.4997, 0.0519], ["Ga", 0.001, 0.834, 0.0519], ["Ga", 0.0002, 0.3341, 0.052], ["N", 0.0, 0.5, 0.065], ["N", 0.1667, 0.8333, 0.065], ["N", 0.0, 0.0, 0.065], ["N", 0.1667, 0.3333, 0.065], ["N", 0.3333, 0.6667, 0.065], ["N", 0.3333, 0.1667, 0.065], ["N", 0.5, 0.5, 0.065], ["N", 0.6667, 0.8333, 0.065], ["N", 0.5, 0.0, 0.065], ["N", 0.6667, 0.3333, 0.065], ["N", 0.8333, 0.6667, 0.065], ["N", 0.8333, 0.1667, 0.065], ["Ga", 0.0, 0.5, 0.1042], ["Ga", 0.1667, 0.8333, 0.1042], ["Ga", 0.0, 0.0, 0.1042], ["Ga", 0.1667, 0.3333, 0.1042], ["Ga", 0.3333, 0.6667, 0.1042], ["Ga", 0.3333, 0.1667, 0.1042], ["Ga", 0.5, 0.5, 0.1042], ["Ga", 0.6667, 0.8333, 0.1042], ["Ga", 0.5, 0.0, 0.1042], ["Ga", 0.6667, 0.3333, 0.1042], ["Ga", 0.8333, 0.6667, 0.1042], ["Ga", 0.8333, 0.1667, 0.1042], ["N", 0.1667, 0.6667, 0.1171], ["N", 0.3333, 1.0, 0.1171], ["N", 0.1667, 0.1667, 0.1171], ["N", 0.3333, 0.5, 0.1171], ["N", 0.5, 0.8333, 0.1171], ["N", 0.5, 0.3333, 0.1171], ["N", 0.6667, 0.6667, 0.1171], ["N", 0.8333, 1.0, 0.1171], ["N", 0.6667, 0.1667, 0.1171], ["N", 0.8333, 0.5, 0.1171], ["N", 0.0, 0.8333, 0.1171], ["N", 1.0, 0.3333, 0.1171], ["Ga", 0.1667, 0.6667, 0.1563], ["Ga", 0.3333, 1.0, 0.1563], ["Ga", 0.1667, 0.1667, 0.1563], ["Ga", 0.3333, 0.5, 0.1563], ["Ga", 0.5, 0.8333, 0.1563], ["Ga", 0.5, 0.3333, 0.1563], ["Ga", 0.6667, 0.6667, 0.1563], ["Ga", 0.8333, 1.0, 0.1563], ["Ga", 0.6667, 0.1667, 0.1563], ["Ga", 0.8333, 0.5, 0.1563], ["Ga", 0.0, 0.8333, 0.1563], ["Ga", 1.0, 0.3333, 0.1563], ["N", 0.0, 0.5, 0.1692], ["N", 0.1667, 0.8333, 0.1692], ["N", 0.0, 0.0, 0.1692], ["N", 0.1667, 0.3333, 0.1692], ["N", 0.3333, 0.6667, 0.1692], ["N", 0.3333, 0.1667, 0.1692], ["N", 0.5, 0.5, 0.1692], ["N", 0.6667, 0.8333, 0.1692], ["N", 0.5, 0.0, 0.1692], ["N", 0.6667, 0.3333, 0.1692], ["N", 0.8333, 0.6667, 0.1692], ["N", 0.8333, 0.1667, 0.1692], ["Ga", 0.0, 0.5, 0.2085], ["Ga", 0.1667, 0.8333, 0.2085], ["Ga", 0.0, 0.0, 0.2085], ["Ga", 0.1667, 0.3333, 0.2085], ["Ga", 0.3333, 0.6667, 0.2085], ["Ga", 0.3333, 0.1667, 0.2085], ["Ga", 0.5, 0.5, 0.2085], ["Ga", 0.6667, 0.8333, 0.2085], ["Ga", 0.5, 0.0, 0.2085], ["Ga", 0.6667, 0.3333, 0.2085], ["Ga", 0.8333, 0.6667, 0.2085], ["Ga", 0.8333, 0.1667, 0.2085], ["N", 0.1667, 0.6667, 0.2213], ["N", 0.3333, 1.0, 0.2213], ["N", 0.1667, 0.1667, 0.2213], ["N", 0.3333, 0.5, 0.2213], ["N", 0.5, 0.8333, 0.2213], ["N", 0.5, 0.3333, 0.2213], ["N", 0.6667, 0.6667, 0.2213], ["N", 0.8333, 1.0, 0.2213], ["N", 0.6667, 0.1667, 0.2213], ["N", 0.8333, 0.5, 0.2213], ["N", 0.0, 0.8333, 0.2213], ["N", 1.0, 0.3333, 0.2213], ["H", 0.3333, 1.0, 0.2418], ["H", 0.1667, 0.1667, 0.2418], ["H", 0.3333, 0.5, 0.2418], ["H", 0.5, 0.8333, 0.2418], ["H", 0.6667, 0.6667, 0.2418], ["H", 0.6667, 0.1667, 0.2418], ["H", 0.8333, 0.5, 0.2418], ["H", 0.0, 0.8333, 0.2418], ["H", 1.0, 0.3333, 0.2418], ["Nb", 0.2879, 0.8771, 0.6782], ["O", 0.1949, 0.0931, 0.6499], ["O", 0.8009, 0.4695, 0.7884], ["O", 0.151, 0.8097, 0.599], ["O", 0.4738, 0.9804, 0.9634], ["Nb", 0.5482, 0.1515, 0.8966], ["Nb", 0.8519, 0.3605, 0.9376], ["O", 0.8418, 0.6692, 0.9644], ["O", 0.1438, 0.7936, 0.7695], ["O", 0.5434, 0.2906, 0.6472], ["O", 0.3163, 0.3851, 0.9098], ["O", 0.7232, 0.9209, 0.7537], ["Sc", 0.3532, 0.5085, 0.9422], ["O", 0.6175, 0.5878, 0.9069], ["O", 0.85, 0.6348, 0.7055], ["O", 0.8548, 0.8658, 0.6427], ["Sc", 0.7329, 0.4283, 0.6303], ["O", 0.1835, 0.0689, 0.7487], ["O", 0.7217, 0.2143, 0.9097], ["O", 0.5111, 0.6609, 0.6467], ["O", 0.5377, 0.3041, 0.8783], ["O", 0.3438, 0.749, 0.658], ["O", 0.6416, 0.2927, 0.5991], ["O", 0.9975, 0.51, 0.9617], ["O", 0.0021, 0.3203, 0.92], ["Nb", 0.8321, 0.0044, 0.6252], ["O", 0.1748, 0.3431, 0.5995], ["O", 0.6638, 0.8443, 0.9128], ["O", 0.184, 0.3386, 0.9631], ["O", 0.9662, 0.4955, 0.7429], ["O", 0.7139, 0.8565, 0.5994], ["Nb", 0.3365, 0.014, 0.9438], ["Sc", 0.3798, 0.261, 0.6712], ["Nb", 0.1724, 0.174, 0.6211], ["O", 0.5378, 0.0769, 0.8585], ["Nb", 0.6556, 0.7404, 0.8827], ["O", 0.1689, 0.8338, 0.7114], ["Sc", 0.7095, 0.6997, 0.9419], ["O", 0.4455, 0.9578, 0.9117], ["O", 0.1748, 0.839, 0.9618], ["Nb", 0.7136, 0.0058, 0.7849], ["O", 0.8465, 0.1627, 0.6006], ["Nb", 0.1628, 0.0456, 0.7106], ["O", 0.2104, 0.216, 0.6992], ["O", 0.6397, 0.6211, 0.7377], ["Nb", 0.0373, 0.9444, 0.899], ["O", 0.5931, 0.8489, 0.8581], ["O", 0.7117, 0.3232, 0.9629], ["Nb", 0.444, 0.4092, 0.8812], ["Nb", 0.5468, 0.8311, 0.6718], ["Nb", 0.9882, 0.3501, 0.6246], ["O", 0.522, 0.5789, 0.861], ["Nb", 0.0256, 0.1941, 0.9447], ["O", 0.4616, 0.975, 0.599], ["Sc", 0.9252, 0.7611, 0.6693], ["O", 0.5381, 0.9344, 0.8041], ["O", 0.2903, 0.3121, 0.8608], ["O", 0.1105, 0.7782, 0.6605], ["O", 0.4726, 0.9082, 0.6951], ["O", 0.3592, 0.6749, 0.9617], ["Nb", 0.0852, 0.9185, 0.7739], ["O", 0.6607, 0.8313, 0.963], ["Sc", 0.2961, 0.8143, 0.6196], ["O", 0.8705, 0.1895, 0.9626], ["Sc", 0.4707, 0.1433, 0.6189], ["O", 0.9712, 0.9229, 0.7004], ["Sc", 0.9998, 0.6824, 0.9395], ["O", 0.9268, 0.807, 0.7524], ["O", 0.9961, 0.1747, 0.6394], ["O", 0.3296, 0.0706, 0.6921], ["O", 0.7703, 0.5961, 0.5991], ["O", 0.6647, 0.3553, 0.7373], ["Sc", 0.6878, 0.6783, 0.6232], ["O", 0.9811, 0.4619, 0.5976], ["O", 0.5208, 0.5311, 0.9611], ["O", 0.1344, 0.6978, 0.9082], ["O", 0.3118, 0.7856, 0.8544], ["O", 0.3135, 0.1302, 0.9665], ["O", 0.1597, 0.4966, 0.8747], ["O", 0.8327, 0.8405, 0.8683], ["O", 0.0954, 0.9604, 0.8647], ["O", 0.6758, 0.9731, 0.6483], ["O", 0.317, 0.3552, 0.641], ["Sc", 0.511, 0.8425, 0.9389], ["O", 0.7638, 0.5993, 0.6514], ["Nb", 0.4903, 0.9118, 0.8422], ["O", 0.9064, 0.7835, 0.9178], ["O", 0.3272, 0.6573, 0.6006], ["Sc", 0.117, 0.2947, 0.8811], ["O", 0.995, 0.1634, 0.8553], ["O", 0.8574, 0.3573, 0.6454], ["O", 0.0115, 0.033, 0.5999], ["O", 0.3881, 0.6692, 0.9109], ["O", 0.8263, 0.9916, 0.8082], ["Nb", 0.3477, 0.5324, 0.6266], ["Nb", 0.2528, 0.6712, 0.8879], ["O", 0.3161, 0.1662, 0.5989], ["Sc", 0.0238, 0.6946, 0.7353], ["O", 0.4572, 0.1872, 0.9244], ["Nb", 0.8073, 0.3736, 0.7621], ["O", 0.367, 0.9856, 0.6465], ["O", 0.1964, 0.97, 0.9159], ["O", 0.0642, 0.9651, 0.8074], ["O", 0.519, 0.4235, 0.6939], ["O", 0.7822, 0.1938, 0.7747], ["O", 0.0422, 0.1145, 0.9097], ["O", 0.0038, 0.0368, 0.9635], ["Nb", 0.6632, 0.5008, 0.717], ["O", 0.1621, 0.4799, 0.6404], ["Sc", 0.7802, 0.821, 0.7274], ["Sc", 0.9633, 0.9944, 0.8399], ["O", 0.4883, 0.5341, 0.6011], ["O", 0.6569, 0.7968, 0.6946], ["O", 0.8617, 0.5017, 0.9187]]}, "structure_after_r2scan": {"lattice_angstrom": [[9.567, 5.524, 0.0], [-9.567, 5.524, 0.0], [0.0, 0.0, 49.836]], "sites_fractional": [["Ga", 0.9997, 0.4991, 0.5615], ["Ga", 0.1628, 0.8316, 0.5635], ["Ga", 0.9992, 0.0005, 0.5629], ["Ga", 0.1661, 0.3345, 0.5624], ["Ga", 0.3319, 0.6652, 0.5629], ["Ga", 0.331, 0.1666, 0.5617], ["Ga", 0.4993, 0.5031, 0.564], ["Ga", 0.6701, 0.8357, 0.5625], ["Ga", 0.4963, 0.9969, 0.5629], ["Ga", 0.6666, 0.3312, 0.5628], ["Ga", 0.8273, 0.6581, 0.5644], ["Ga", 0.833, 0.1676, 0.563], ["N", 0.1666, 0.6659, 0.5498], ["N", 0.3304, 0.9998, 0.5497], ["N", 0.1652, 0.1669, 0.5498], ["N", 0.3329, 0.5001, 0.55], ["N", 0.5005, 0.8316, 0.5507], ["N", 0.4996, 0.336, 0.5509], ["N", 0.6656, 0.667, 0.5504], ["N", 0.8345, 0.0022, 0.5499], ["N", 0.6649, 0.1631, 0.5501], ["N", 0.8322, 0.4972, 0.5497], ["N", 0.9934, 0.8299, 0.5513], ["N", 0.9994, 0.3315, 0.5495], ["Ga", 0.1669, 0.6668, 0.5109], ["Ga", 0.3328, 0.9997, 0.5109], ["Ga", 0.1663, 0.1667, 0.5107], ["Ga", 0.3336, 0.5002, 0.511], ["Ga", 0.5002, 0.8331, 0.5112], ["Ga", 0.5002, 0.3343, 0.5113], ["Ga", 0.6667, 0.6666, 0.5113], ["Ga", 0.8337, 0.0006, 0.5109], ["Ga", 0.6666, 0.1661, 0.5111], ["Ga", 0.8331, 0.4999, 0.5109], ["Ga", 0.9987, 0.8325, 0.5116], ["Ga", 0.9999, 0.3328, 0.5107], ["N", 0.0, 0.5, 0.498], ["N", 0.1667, 0.8333, 0.498], ["N", 0.0, 0.0, 0.498], ["N", 0.1667, 0.3333, 0.498], ["N", 0.3333, 0.6667, 0.498], ["N", 0.3333, 0.1667, 0.498], ["N", 0.5, 0.5, 0.498], ["N", 0.6667, 0.8333, 0.498], ["N", 0.5, 0.0, 0.498], ["N", 0.6667, 0.3333, 0.498], ["N", 0.8333, 0.6667, 0.498], ["N", 0.8333, 0.1667, 0.498], ["Ga", 0.0, 0.5, 0.4588], ["Ga", 0.1667, 0.8333, 0.4588], ["Ga", 0.0, 0.0, 0.4588], ["Ga", 0.1667, 0.3333, 0.4588], ["Ga", 0.3333, 0.6667, 0.4588], ["Ga", 0.3333, 0.1667, 0.4588], ["Ga", 0.5, 0.5, 0.4588], ["Ga", 0.6667, 0.8333, 0.4588], ["Ga", 0.5, 0.0, 0.4588], ["Ga", 0.6667, 0.3333, 0.4588], ["Ga", 0.8333, 0.6667, 0.4588], ["Ga", 0.8333, 0.1667, 0.4588], ["N", 0.1667, 0.6667, 0.4459], ["N", 0.3333, 1.0, 0.4459], ["N", 0.1667, 0.1667, 0.4459], ["N", 0.3333, 0.5, 0.4459], ["N", 0.5, 0.8333, 0.4459], ["N", 0.5, 0.3333, 0.4459], ["N", 0.6667, 0.6667, 0.4459], ["N", 0.8333, 1.0, 0.4459], ["N", 0.6667, 0.1667, 0.4459], ["N", 0.8333, 0.5, 0.4459], ["N", 0.0, 0.8333, 0.4459], ["N", 1.0, 0.3333, 0.4459], ["Ga", 0.1667, 0.6667, 0.4067], ["Ga", 0.3333, 1.0, 0.4067], ["Ga", 0.1667, 0.1667, 0.4067], ["Ga", 0.3333, 0.5, 0.4067], ["Ga", 0.5, 0.8333, 0.4067], ["Ga", 0.5, 0.3333, 0.4067], ["Ga", 0.6667, 0.6667, 0.4067], ["Ga", 0.8333, 1.0, 0.4067], ["Ga", 0.6667, 0.1667, 0.4067], ["Ga", 0.8333, 0.5, 0.4067], ["Ga", 0.0, 0.8333, 0.4067], ["Ga", 1.0, 0.3333, 0.4067], ["N", 0.0, 0.5, 0.3938], ["N", 0.1667, 0.8333, 0.3938], ["N", 0.0, 0.0, 0.3938], ["N", 0.1667, 0.3333, 0.3938], ["N", 0.3333, 0.6667, 0.3938], ["N", 0.3333, 0.1667, 0.3938], ["N", 0.5, 0.5, 0.3938], ["N", 0.6667, 0.8333, 0.3938], ["N", 0.5, 0.0, 0.3938], ["N", 0.6667, 0.3333, 0.3938], ["N", 0.8333, 0.6667, 0.3938], ["N", 0.8333, 0.1667, 0.3938], ["Ga", 0.0, 0.5, 0.3545], ["Ga", 0.1667, 0.8333, 0.3545], ["Ga", 0.0, 0.0, 0.3545], ["Ga", 0.1667, 0.3333, 0.3545], ["Ga", 0.3333, 0.6667, 0.3545], ["Ga", 0.3333, 0.1667, 0.3545], ["Ga", 0.5, 0.5, 0.3545], ["Ga", 0.6667, 0.8333, 0.3545], ["Ga", 0.5, 0.0, 0.3545], ["Ga", 0.6667, 0.3333, 0.3545], ["Ga", 0.8333, 0.6667, 0.3545], ["Ga", 0.8333, 0.1667, 0.3545], ["N", 0.1667, 0.6667, 0.3417], ["N", 0.3333, 1.0, 0.3417], ["N", 0.1667, 0.1667, 0.3417], ["N", 0.3333, 0.5, 0.3417], ["N", 0.5, 0.8333, 0.3417], ["N", 0.5, 0.3333, 0.3417], ["N", 0.6667, 0.6667, 0.3417], ["N", 0.8333, 1.0, 0.3417], ["N", 0.6667, 0.1667, 0.3417], ["N", 0.8333, 0.5, 0.3417], ["N", 0.0, 0.8333, 0.3417], ["N", 1.0, 0.3333, 0.3417], ["H", 0.3333, 1.0, 0.3212], ["H", 0.1667, 0.1667, 0.3212], ["H", 0.3333, 0.5, 0.3212], ["H", 0.5, 0.8333, 0.3212], ["H", 0.6667, 0.6667, 0.3212], ["H", 0.6667, 0.1667, 0.3212], ["H", 0.8333, 0.5, 0.3212], ["H", 0.0, 0.8333, 0.3212], ["H", 1.0, 0.3333, 0.3212], ["Ga", 0.001, 0.502, 0.9987], ["Ga", 0.1697, 0.8328, 0.0009], ["Ga", 0.0008, 0.0036, 0.9997], ["Ga", 0.1712, 0.3371, 0.0012], ["Ga", 0.3371, 0.6685, 0.9988], ["Ga", 0.3337, 0.1647, 0.0018], ["Ga", 0.5038, 0.5018, 0.0002], ["Ga", 0.6655, 0.8342, 0.9992], ["Ga", 0.4967, 0.9988, 0.9999], ["Ga", 0.6701, 0.3337, 0.9997], ["Ga", 0.8383, 0.6691, 0.0009], ["Ga", 0.834, 0.1674, 0.0003], ["N", 0.1686, 0.6647, 0.0124], ["N", 0.3336, 0.9987, 0.0142], ["N", 0.1684, 0.1692, 0.0131], ["N", 0.3369, 0.5021, 0.0129], ["N", 0.5008, 0.8348, 0.0128], ["N", 0.5025, 0.3332, 0.0123], ["N", 0.6704, 0.6696, 0.0129], ["N", 0.8326, 0.0002, 0.0126], ["N", 0.6661, 0.1644, 0.0125], ["N", 0.8357, 0.501, 0.0131], ["N", 0.0047, 0.839, 0.0126], ["N", 0.0023, 0.3359, 0.0125], ["Ga", 0.167, 0.6659, 0.0516], ["Ga", 0.3336, 0.9994, 0.0527], ["Ga", 0.1666, 0.1668, 0.0522], ["Ga", 0.334, 0.5008, 0.052], ["Ga", 0.5001, 0.8335, 0.0518], ["Ga", 0.5009, 0.3337, 0.0518], ["Ga", 0.6673, 0.6675, 0.0519], ["Ga", 0.8327, 0.9996, 0.0518], ["Ga", 0.6662, 0.1659, 0.0518], ["Ga", 0.8339, 0.5001, 0.052], ["Ga", 0.0008, 0.8346, 0.0519], ["Ga", 0.0003, 0.3343, 0.0518], ["N", 0.0, 0.5, 0.065], ["N", 0.1667, 0.8333, 0.065], ["N", 0.0, 0.0, 0.065], ["N", 0.1667, 0.3333, 0.065], ["N", 0.3333, 0.6667, 0.065], ["N", 0.3333, 0.1667, 0.065], ["N", 0.5, 0.5, 0.065], ["N", 0.6667, 0.8333, 0.065], ["N", 0.5, 0.0, 0.065], ["N", 0.6667, 0.3333, 0.065], ["N", 0.8333, 0.6667, 0.065], ["N", 0.8333, 0.1667, 0.065], ["Ga", 0.0, 0.5, 0.1042], ["Ga", 0.1667, 0.8333, 0.1042], ["Ga", 0.0, 0.0, 0.1042], ["Ga", 0.1667, 0.3333, 0.1042], ["Ga", 0.3333, 0.6667, 0.1042], ["Ga", 0.3333, 0.1667, 0.1042], ["Ga", 0.5, 0.5, 0.1042], ["Ga", 0.6667, 0.8333, 0.1042], ["Ga", 0.5, 0.0, 0.1042], ["Ga", 0.6667, 0.3333, 0.1042], ["Ga", 0.8333, 0.6667, 0.1042], ["Ga", 0.8333, 0.1667, 0.1042], ["N", 0.1667, 0.6667, 0.1171], ["N", 0.3333, 1.0, 0.1171], ["N", 0.1667, 0.1667, 0.1171], ["N", 0.3333, 0.5, 0.1171], ["N", 0.5, 0.8333, 0.1171], ["N", 0.5, 0.3333, 0.1171], ["N", 0.6667, 0.6667, 0.1171], ["N", 0.8333, 1.0, 0.1171], ["N", 0.6667, 0.1667, 0.1171], ["N", 0.8333, 0.5, 0.1171], ["N", 0.0, 0.8333, 0.1171], ["N", 1.0, 0.3333, 0.1171], ["Ga", 0.1667, 0.6667, 0.1563], ["Ga", 0.3333, 1.0, 0.1563], ["Ga", 0.1667, 0.1667, 0.1563], ["Ga", 0.3333, 0.5, 0.1563], ["Ga", 0.5, 0.8333, 0.1563], ["Ga", 0.5, 0.3333, 0.1563], ["Ga", 0.6667, 0.6667, 0.1563], ["Ga", 0.8333, 1.0, 0.1563], ["Ga", 0.6667, 0.1667, 0.1563], ["Ga", 0.8333, 0.5, 0.1563], ["Ga", 0.0, 0.8333, 0.1563], ["Ga", 1.0, 0.3333, 0.1563], ["N", 0.0, 0.5, 0.1692], ["N", 0.1667, 0.8333, 0.1692], ["N", 0.0, 0.0, 0.1692], ["N", 0.1667, 0.3333, 0.1692], ["N", 0.3333, 0.6667, 0.1692], ["N", 0.3333, 0.1667, 0.1692], ["N", 0.5, 0.5, 0.1692], ["N", 0.6667, 0.8333, 0.1692], ["N", 0.5, 0.0, 0.1692], ["N", 0.6667, 0.3333, 0.1692], ["N", 0.8333, 0.6667, 0.1692], ["N", 0.8333, 0.1667, 0.1692], ["Ga", 0.0, 0.5, 0.2085], ["Ga", 0.1667, 0.8333, 0.2085], ["Ga", 0.0, 0.0, 0.2085], ["Ga", 0.1667, 0.3333, 0.2085], ["Ga", 0.3333, 0.6667, 0.2085], ["Ga", 0.3333, 0.1667, 0.2085], ["Ga", 0.5, 0.5, 0.2085], ["Ga", 0.6667, 0.8333, 0.2085], ["Ga", 0.5, 0.0, 0.2085], ["Ga", 0.6667, 0.3333, 0.2085], ["Ga", 0.8333, 0.6667, 0.2085], ["Ga", 0.8333, 0.1667, 0.2085], ["N", 0.1667, 0.6667, 0.2213], ["N", 0.3333, 1.0, 0.2213], ["N", 0.1667, 0.1667, 0.2213], ["N", 0.3333, 0.5, 0.2213], ["N", 0.5, 0.8333, 0.2213], ["N", 0.5, 0.3333, 0.2213], ["N", 0.6667, 0.6667, 0.2213], ["N", 0.8333, 1.0, 0.2213], ["N", 0.6667, 0.1667, 0.2213], ["N", 0.8333, 0.5, 0.2213], ["N", 0.0, 0.8333, 0.2213], ["N", 1.0, 0.3333, 0.2213], ["H", 0.3333, 1.0, 0.2418], ["H", 0.1667, 0.1667, 0.2418], ["H", 0.3333, 0.5, 0.2418], ["H", 0.5, 0.8333, 0.2418], ["H", 0.6667, 0.6667, 0.2418], ["H", 0.6667, 0.1667, 0.2418], ["H", 0.8333, 0.5, 0.2418], ["H", 0.0, 0.8333, 0.2418], ["H", 1.0, 0.3333, 0.2418], ["Nb", 0.2944, 0.891, 0.678], ["O", 0.1864, 0.0938, 0.6515], ["O", 0.8214, 0.4817, 0.794], ["O", 0.156, 0.8145, 0.5992], ["O", 0.4608, 0.977, 0.963], ["Nb", 0.5147, 0.1448, 0.8958], ["Nb", 0.8329, 0.3584, 0.9378], ["O", 0.8519, 0.6833, 0.9642], ["O", 0.1627, 0.8215, 0.7684], ["O", 0.5525, 0.3018, 0.6468], ["O", 0.2977, 0.3781, 0.9091], ["O", 0.7373, 0.9382, 0.7529], ["Sc", 0.3629, 0.513, 0.9402], ["O", 0.5581, 0.5906, 0.9135], ["O", 0.8564, 0.6504, 0.7069], ["O", 0.8572, 0.8732, 0.6431], ["Sc", 0.7433, 0.4388, 0.6299], ["O", 0.186, 0.0852, 0.7472], ["O", 0.6767, 0.2073, 0.9142], ["O", 0.5101, 0.6657, 0.6465], ["O", 0.538, 0.3189, 0.8818], ["O", 0.3462, 0.7596, 0.6586], ["O", 0.6505, 0.3016, 0.599], ["O", 0.9887, 0.509, 0.9614], ["O", 0.9776, 0.3162, 0.9198], ["Nb", 0.8338, 0.0098, 0.6248], ["O", 0.1762, 0.3449, 0.5999], ["O", 0.6343, 0.8673, 0.9088], ["O", 0.1797, 0.3459, 0.9625], ["O", 0.9791, 0.5195, 0.7464], ["O", 0.7139, 0.8587, 0.5996], ["Nb", 0.3044, 0.9896, 0.9422], ["Sc", 0.3938, 0.2752, 0.6713], ["Nb", 0.1744, 0.176, 0.6219], ["O", 0.5302, 0.0725, 0.8606], ["Nb", 0.6768, 0.7642, 0.8865], ["O", 0.176, 0.8525, 0.7109], ["Sc", 0.6918, 0.6808, 0.9454], ["O", 0.4128, 0.9456, 0.9134], ["O", 0.1732, 0.8199, 0.9637], ["Nb", 0.7315, 0.0216, 0.7845], ["O", 0.8498, 0.1675, 0.6005], ["Nb", 0.1694, 0.0626, 0.709], ["O", 0.2206, 0.2348, 0.6985], ["O", 0.6439, 0.6357, 0.738], ["Nb", 0.0091, 0.9449, 0.8979], ["O", 0.6131, 0.8594, 0.8563], ["O", 0.6988, 0.3281, 0.9639], ["Nb", 0.4509, 0.4304, 0.883], ["Nb", 0.5501, 0.8399, 0.6715], ["Nb", 0.9931, 0.3547, 0.6246], ["O", 0.5667, 0.6021, 0.864], ["Nb", 0.0187, 0.2036, 0.9444], ["O", 0.4679, 0.9811, 0.5992], ["Sc", 0.9312, 0.7729, 0.6695], ["O", 0.5587, 0.9498, 0.8045], ["O", 0.311, 0.355, 0.8592], ["O", 0.1166, 0.7901, 0.6606], ["O", 0.4789, 0.9205, 0.6946], ["O", 0.358, 0.6684, 0.9623], ["Nb", 0.0973, 0.9395, 0.7734], ["O", 0.6524, 0.8249, 0.9621], ["Sc", 0.3021, 0.8221, 0.6197], ["O", 0.862, 0.1957, 0.9631], ["Sc", 0.4807, 0.1521, 0.6185], ["O", 0.9756, 0.936, 0.7003], ["Sc", 0.0012, 0.6824, 0.9392], ["O", 0.9342, 0.8197, 0.7534], ["O", 0.9979, 0.1791, 0.6396], ["O", 0.3392, 0.0867, 0.6919], ["O", 0.7766, 0.6048, 0.5996], ["O", 0.6779, 0.3813, 0.7426], ["Sc", 0.6924, 0.6846, 0.6238], ["O", 0.9848, 0.4669, 0.5979], ["O", 0.5142, 0.517, 0.9635], ["O", 0.1116, 0.6901, 0.9048], ["O", 0.3251, 0.7827, 0.8533], ["O", 0.3141, 0.1204, 0.9659], ["O", 0.1469, 0.4943, 0.8733], ["O", 0.8544, 0.8843, 0.8685], ["O", 0.116, 0.9902, 0.8687], ["O", 0.6789, 0.9811, 0.6478], ["O", 0.3216, 0.3569, 0.641], ["Sc", 0.4938, 0.8402, 0.939], ["O", 0.7711, 0.6077, 0.6518], ["Nb", 0.5031, 0.915, 0.8419], ["O", 0.8284, 0.7739, 0.9118], ["O", 0.3299, 0.6613, 0.6007], ["Sc", 0.1262, 0.3052, 0.88], ["O", 0.0154, 0.1837, 0.8522], ["O", 0.8633, 0.3614, 0.6457], ["O", 0.0132, 0.0354, 0.6002], ["O", 0.3597, 0.6651, 0.9116], ["O", 0.8474, 0.0048, 0.8067], ["Nb", 0.3509, 0.5343, 0.6259], ["Nb", 0.2387, 0.6685, 0.8863], ["O", 0.3188, 0.1677, 0.5997], ["Sc", 0.0338, 0.7132, 0.7357], ["O", 0.3658, 0.1404, 0.9154], ["Nb", 0.824, 0.3937, 0.766], ["O", 0.3703, 0.9978, 0.6461], ["O", 0.1103, 0.9056, 0.9238], ["O", 0.0952, 0.9865, 0.808], ["O", 0.5306, 0.4271, 0.6955], ["O", 0.7993, 0.211, 0.7762], ["O", 0.0324, 0.1188, 0.9097], ["O", 0.9992, 0.049, 0.9638], ["Nb", 0.6721, 0.5133, 0.7191], ["O", 0.1679, 0.4836, 0.6406], ["Sc", 0.7887, 0.8335, 0.7268], ["Sc", 0.9847, 0.0155, 0.8383], ["O", 0.4907, 0.535, 0.601], ["O", 0.6606, 0.8063, 0.6941], ["O", 0.8439, 0.5044, 0.92]]}, "definitions": "The barrier for holes is the channel's valence edge less the insulator's, and that for electrons is the insulator's conduction edge less the channel's. By our own rule, the glass's valence edge passes over one filled level for every 20 anions, which in oxides usually puts it 0.2 to 0.7 eV under the highest, and with nitrogen can put it further. Its conduction edge passes over up to as many empty levels that are spread over fewer than ten atoms.", "run_times": ["r²SCAN and HSE06 on the channel's crystal (4 atoms): 11 s on 16 vCPUs (Intel Xeon).", "melt, quench and vibrations of the glass with PET-MAD, 6 runs (99 atoms): 2,027 to 2,210 s each on 4 vCPUs (AMD EPYC).", "r²SCAN relaxation of the glass in the DFT code, 6 runs (99 atoms): 274 to 519 s each on 16 vCPUs (AMD EPYC, Intel Xeon).", "levels of the glass in the DFT code, once with HSE06 and twice with dielectric-dependent PBE0, 6 runs (99 atoms): 221 to 609 s each on 16 vCPUs (AMD EPYC, Intel Xeon).", "melt and quench of the insulator on the channel with PET-MAD, 10 runs (282 atoms): 1,311 to 2,755 s each on 16 vCPUs (AMD EPYC).", "r²SCAN relaxation of the stack in the DFT code, 10 runs (372 atoms): 383 to 1,367 s each on 16 vCPUs (AMD EPYC, Intel Xeon)."]}